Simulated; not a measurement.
{"formula": "Ba2Si3O8", "space_group": "P2_1", "property": "electronic permittivity and Born charges", "method": {"name": "HSE06 perturbation theory, with the ions held, on the structure from r²SCAN", "program": "dft", "known_error": "In our tests of HSE06 on 19 crystals without moments, the electronic permittivity was typically 2% from the measured one, and at worst 35% too low."}, "notes": ["The indices and the reflectance, at normal incidence, hold well below the gap and above the vibrations, and the polarisability is by Clausius and Mossotti's relation. A single permittivity is a mean over directions, and the single index and the reflectance follow from the mean electronic permittivity. The principal indices are listed lowest first, and the birefringence is their spread.", "Tensors have x along a and y in the plane of a and b, and a Born tensor is that of the atom at its site's listed position, with a row for each direction of the field. An element's sites are numbered in the structure's order.", "The structure's stability wasn't tested in HSE06.", "The remaining notes are on the crystal's structure and ground state.", "The gap in r²SCAN is typically 20 to 30% too narrow, by our tests."], "structure": {"cell": {"a": 12.471, "b": 4.693, "c": 13.992, "beta": 93.49}, "sites": [["Ba", "2a", 0.0819, 0, 0.1108], ["Ba", "2a", 0.083, 0.9548, 0.6113], ["Ba", "2a", 0.356, 0.4677, 0.5308], ["Ba", "2a", 0.3568, 0.4557, 0.0328], ["Si", "2a", 0.1497, 0.0222, 0.3886], ["Si", "2a", 0.1506, 0.9312, 0.8884], ["Si", "2a", 0.2236, 0.4324, 0.7753], ["Si", "2a", 0.2239, 0.5289, 0.2758], ["Si", "2a", 0.4715, 0.5256, 0.812], ["Si", "2a", 0.4749, 0.5269, 0.3123], ["O", "2a", 0.0293, 0.9532, 0.4153], ["O", "2a", 0.0309, 0.0097, 0.9152], ["O", "2a", 0.1409, 0.6032, 0.8424], ["O", "2a", 0.1468, 0.356, 0.3474], ["O", "2a", 0.184, 0.8576, 0.2899], ["O", "2a", 0.1898, 0.1004, 0.7923], ["O", "2a", 0.213, 0.4495, 0.1659], ["O", "2a", 0.2135, 0.4991, 0.6644], ["O", "2a", 0.2352, 0.9541, 0.9787], ["O", "2a", 0.2347, 0.9819, 0.4778], ["O", "2a", 0.3429, 0.49, 0.8272], ["O", "2a", 0.3457, 0.497, 0.3252], ["O", "2a", 0.4649, 0.9469, 0.5887], ["O", "2a", 0.4657, 0.9445, 0.0901], ["O", "2a", 0.4962, 0.8587, 0.7855], ["O", "2a", 0.4987, 0.3593, 0.7136]], "relaxed_in": "r²SCAN", "starting_structure": "a calculated one from the Materials Project"}, "values": {"electronic_permittivity": 2.61, "refractive_index": 1.61, "principal_refractive_indices": [1.604, 1.611, 1.628], "birefringence": 0.024, "reflectance_below_the_gap": 0.055, "electronic_polarisability_Å3_per_formula_unit": 17.0, "electronic_permittivity_tensor": [[2.57, 0, -0.01], [0, 2.6, 0], [-0.01, 0, 2.65]], "born_charges_e": [{"site": "Ba1", "mean": 2.59, "tensor": [[2.52, 0.06, 0.07], [0.03, 2.66, 0.03], [0.11, 0.05, 2.58]]}, {"site": "Ba2", "mean": 2.58, "tensor": [[2.51, -0.04, 0.08], [-0.02, 2.68, -0.03], [0.11, -0.04, 2.56]]}, {"site": "Ba3", "mean": 2.64, "tensor": [[2.6, 0.07, -0.06], [0.05, 2.66, 0.04], [-0.1, 0.06, 2.65]]}, {"site": "Ba4", "mean": 2.64, "tensor": [[2.59, 0.01, -0.07], [-0.01, 2.66, -0.04], [-0.11, -0.02, 2.65]]}, {"site": "Si1", "mean": 2.94, "tensor": [[2.81, 0.15, -0.22], [-0.08, 2.9, 0.07], [-0.1, -0.2, 3.12]]}, {"site": "Si2", "mean": 2.94, "tensor": [[2.82, -0.15, -0.21], [0.09, 2.87, -0.04], [-0.11, 0.19, 3.14]]}, {"site": "Si3", "mean": 3.18, "tensor": [[3.11, 0.25, 0.11], [-0.04, 3.15, 0.11], [-0.09, -0.12, 3.29]]}, {"site": "Si4", "mean": 3.18, "tensor": [[3.13, -0.19, 0.1], [0.05, 3.13, -0.06], [-0.08, 0.17, 3.3]]}, {"site": "Si5", "mean": 3.19, "tensor": [[3.23, 0.27, -0.11], [0.09, 3.1, 0.14], [-0.02, -0.22, 3.23]]}, {"site": "Si6", "mean": 3.19, "tensor": [[3.24, 0.24, -0.12], [0.03, 3.09, 0.16], [-0.04, -0.2, 3.23]]}, {"site": "O1", "mean": -1.84, "tensor": [[-2.1, -0.15, 0.03], [-0.12, -1.79, 0.01], [0.07, 0.06, -1.62]]}, {"site": "O2", "mean": -1.84, "tensor": [[-2.09, 0.2, 0.04], [0.16, -1.79, -0.01], [0.08, -0.05, -1.63]]}, {"site": "O3", "mean": -1.83, "tensor": [[-1.63, 0.28, 0.39], [0.31, -2.23, -0.66], [0.37, -0.56, -1.62]]}, {"site": "O4", "mean": -1.83, "tensor": [[-1.57, -0.32, 0.38], [-0.34, -2.27, 0.66], [0.37, 0.56, -1.63]]}, {"site": "O5", "mean": -1.82, "tensor": [[-1.22, 0.46, 0.21], [0.47, -2.19, -0.56], [0.17, -0.43, -2.04]]}, {"site": "O6", "mean": -1.82, "tensor": [[-1.21, -0.45, 0.23], [-0.46, -2.23, 0.58], [0.2, 0.47, -2.0]]}, {"site": "O7", "mean": -1.83, "tensor": [[-1.63, -0.1, 0.09], [-0.11, -1.59, -0.17], [0.14, -0.24, -2.27]]}, {"site": "O8", "mean": -1.83, "tensor": [[-1.62, 0.09, 0.09], [0.13, -1.59, 0.12], [0.15, 0.18, -2.27]]}, {"site": "O9", "mean": -1.8, "tensor": [[-1.85, 0.04, -0.18], [0.01, -1.61, -0.05], [-0.3, -0.07, -1.95]]}, {"site": "O10", "mean": -1.8, "tensor": [[-1.85, -0.04, -0.17], [-0.01, -1.62, 0.04], [-0.3, 0.06, -1.94]]}, {"site": "O11", "mean": -1.84, "tensor": [[-2.93, -0.23, -0.32], [-0.15, -1.03, -0.07], [-0.18, 0, -1.57]]}, {"site": "O12", "mean": -1.84, "tensor": [[-2.97, -0.01, -0.32], [0, -1.01, 0.02], [-0.18, 0.05, -1.55]]}, {"site": "O13", "mean": -1.8, "tensor": [[-1.72, -0.11, -0.22], [-0.11, -1.74, -0.12], [-0.18, -0.19, -1.95]]}, {"site": "O14", "mean": -1.8, "tensor": [[-1.72, -0.07, -0.24], [-0.08, -1.74, -0.1], [-0.2, -0.17, -1.94]]}, {"site": "O15", "mean": -1.78, "tensor": [[-1.21, -0.4, 0.2], [-0.33, -2.25, 0.69], [0.12, 0.58, -1.88]]}, {"site": "O16", "mean": -1.78, "tensor": [[-1.23, 0.41, 0.21], [0.33, -2.23, -0.68], [0.12, -0.57, -1.88]]}]}, "measured": ["Measured on Ba2Si3O8 (P21/c): refractive index 1.641 (powder, at 656 nm, greatest principal value, immersion).", "Measured on Ba2Si3O8 (P21/c): refractive index 1.625 (powder, at 589 nm, middle principal value, immersion).", "Measured on Ba2Si3O8 (orthorhombic): refractive index 1.625 (single crystal, at 589 nm, middle principal value)."], "ground_state": {"method": "r²SCAN", "program": "dft", "energy_above_hull_meV_per_atom": 0, "magnetic_order": "none"}, "run_times": {"this_property": ["HSE06 single point (52 atoms, 4 k-points): 1.9 min on 16 vCPUs (AMD EPYC).", "HSE06 DFPT permittivity and Born charges with their ground state (52 atoms, 4 k-points): 13 min on 16 vCPUs (AMD EPYC).", "Together these used 4.1 vCPU-hours."]}}